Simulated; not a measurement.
{"formula": "NiPdS2", "space_group": "P-4m2", "property": "band gap", "method": {"name": "HSE06, without phonons or spin–orbit coupling, but for the values that name the coupling", "program": "dft", "known_error": "In our tests on eight compounds of Cr, Fe, Co or Ni without moments, HSE06's gap was always wider than the measured one, by 0.5 to 2.3 eV, about as much as it lay above plain r²SCAN's."}, "notes": ["The change that spin–orbit coupling makes to the gap is from HSE06 made self-consistent with it."], "caution": "The crystal's structure or ground state is in some doubt; see the notes after the results.", "values": {"band_gap_eV": 1.32, "gap_type": "indirect", "valence_top_at": "X", "conduction_bottom_at": "M", "least_direct_gap_eV": 1.44, "least_direct_gap_at": "M", "band_gap_with_spin_orbit_eV": 1.33, "least_direct_gap_with_spin_orbit_eV": 1.4}, "structure": {"cell": {"a": 3.379, "c": 12.022}, "sites": [["Ni", "2g", 0, 0.5, 0.118], ["Pd", "2g", 0, 0.5, 0.6319], ["S", "1a", 0, 0, 0], ["S", "1d", 0, 0, 0.5], ["S", "2e", 0, 0, 0.2349]], "relaxed_in": "r²SCAN", "starting_structure": "a calculated one, made by putting other elements into a structure from the Materials Project or the Crystallography Open Database and relaxing it with the learned potential PET-OMat"}, "ground_state": {"method": "r²SCAN", "program": "dft", "energy_above_hull_meV_per_atom": 42, "band_gap_eV": 0.0, "magnetic_order": "none"}, "notes_on_the_results": {"notes": ["The structure was relaxed as a metal's, since r²SCAN leaves it no gap.", "The remaining notes are on the crystal's structure and ground state.", "The ground state's bands, in r²SCAN, touch or overlap only slightly, and that functional can close a real gap."]}, "run_times": {"this_property": ["HSE06 single point with band energies (8 atoms, 128 k-points, bands at 3 k-points): 25 s on 16 vCPUs (AMD EPYC).", "r²SCAN+SOC single point with band energies (8 atoms, 196 k-points, with a search for the band edges over many further k-points): 13 s on 16 vCPUs (AMD EPYC).", "HSE06+SOC single point with band energies (8 atoms, 128 k-points, bands at 2 k-points): 3.1 min on 16 vCPUs (AMD EPYC).", "Together these used 60 vCPU-minutes."]}}